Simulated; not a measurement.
{"material": "amorphous Ti₈₂Ba₁₈ oxide", "nominal_atomic_percent": {"Ba": 6.38, "O": 64.54, "Ti": 29.08}, "how_its_cells_were_made": "The learned potential PET-MAD-S 1.6 cooled 6 melts of about 100 atoms (starting temperature 3000 to 3300 K) at 66 to 73 K/ps, with its pressure corrected to DFT's, to 45% of their starting temperature, and then to 300 K in a few ps. VASP, in r²SCAN+rVV10 without spin, then relaxed each glass's atoms and volume at 0 K. Springs kept the hot anions from pairing. So fast a quench leaves more disorder than a real glass has, and the composition may really crystallise or unmix.", "cell": "Number 1 of 6. One cell's values scatter about the glass's.", "atoms_in_the_cell": {"Ba": 6, "O": 64, "Ti": 29}, "structure": {"method": "A learned potential's quench, last relaxed in r²SCAN+rVV10 by our DFT code.", "cubic_cell_side_angstrom": 10.746, "positions_angstrom": {"Ba": [[6.0, 2.65, 3.92], [5.03, 9.91, 9.31], [4.61, 9.68, 2.52], [10.64, 2.5, 7.23], [3.48, 2.98, 8.48], [7.8, 5.62, 8.9]], "O": [[2.08, 5.03, 4.18], [5.42, 4.51, 10.44], [9.75, 2.89, 2.72], [8.74, 0.45, 7.85], [5.95, 7.0, 1.74], [8.53, 7.07, 6.77], [2.69, 8.14, 3.8], [8.86, 0.65, 10.64], [1.23, 4.56, 9.34], [2.24, 8.36, 9.2], [0.8, 2.64, 4.32], [4.88, 2.69, 1.45], [5.9, 6.8, 7.16], [10.24, 8.91, 8.13], [2.49, 2.52, 0.19], [0.82, 1.09, 1.8], [3.29, 6.37, 6.33], [1.0, 6.65, 2.63], [0.6, 6.54, 7.56], [6.14, 0.49, 0.66], [3.96, 0.07, 4.73], [8.34, 3.32, 7.88], [0.19, 2.11, 10.03], [2.87, 10.22, 0.51], [3.28, 2.58, 3.41], [6.0, 1.97, 9.28], [0.66, 7.62, 5.28], [1.33, 4.04, 1.87], [0.73, 10.74, 6.82], [9.67, 8.07, 3.05], [7.19, 7.64, 4.2], [7.02, 10.44, 4.46], [7.3, 9.27, 1.91], [5.87, 7.34, 10.08], [2.66, 9.25, 6.64], [9.41, 1.26, 5.14], [10.49, 4.96, 5.2], [8.62, 6.93, 0.6], [7.52, 2.16, 1.84], [4.25, 3.75, 5.6], [9.11, 9.26, 5.43], [0.35, 10.16, 10.01], [3.38, 5.99, 9.54], [4.49, 6.37, 3.92], [0.76, 6.92, 10.7], [2.32, 0.55, 8.96], [0.98, 10.4, 4.15], [9.15, 0.04, 2.79], [3.28, 7.55, 1.24], [4.64, 0.52, 7.29], [9.52, 5.33, 2.73], [5.8, 4.11, 7.57], [6.81, 9.53, 6.99], [3.74, 5.12, 1.7], [1.83, 4.17, 6.65], [0.89, 9.04, 1.75], [6.75, 1.45, 6.18], [7.02, 4.68, 2.56], [2.44, 1.75, 6.15], [5.1, 8.63, 5.44], [6.48, 5.15, 5.07], [7.83, 9.1, 9.88], [7.75, 3.72, 0.02], [9.97, 4.74, 0.45]], "Ti": [[7.17, 7.94, 0.55], [7.85, 0.38, 1.31], [2.16, 0.05, 5.57], [4.69, 6.03, 0.12], [3.17, 3.29, 1.77], [1.44, 0.81, 0.06], [1.39, 9.89, 8.31], [1.64, 6.42, 9.16], [8.31, 0.22, 5.99], [10.24, 6.42, 1.42], [8.49, 3.92, 1.68], [3.42, 7.97, 5.54], [0.21, 4.28, 3.52], [6.89, 7.9, 6.17], [6.82, 2.55, 7.73], [0.69, 8.53, 3.48], [6.26, 2.6, 0.28], [2.89, 6.35, 2.85], [10.07, 7.97, 6.6], [6.3, 6.19, 3.4], [2.61, 3.22, 5.05], [5.16, 5.26, 6.25], [8.29, 9.2, 3.6], [9.18, 10.16, 9.3], [2.0, 8.59, 0.41], [0.71, 3.64, 0.04], [5.42, 10.59, 5.93], [1.23, 5.7, 5.93], [10.56, 1.24, 3.32]]}}, "density": {"method": "The volume that VASP's r²SCAN+rVV10 gave after the learned potential's quench.", "known_error": "It was 4% from the measured density (root mean square) in 45 oxide glasses and dense films.", "g_per_cm3": 4.33}, "thermal_conductivity": {"method": "Calculated by the harmonic theory of Allen and Feldman, in r²SCAN+rVV10 without spin, by our plane-wave PAW DFT code. That relaxed the cell's atoms again at its volume, to 0.003 eV/Å, and found its force constants by perturbation theory, at 500 eV and Γ. They were interpolated to 4×4×4 wavevectors, with the long-ranged forces of the Born charges. A mode's diffusivity sums its couplings to the others by the heat flux, and we gave that sum's delta function a Gaussian's standard deviation of 1.2 meV, which is four spacings of the lower half of the modes. The modes have Bose–Einstein statistics, and the structure is frozen at every temperature. Anharmonicity, the long free paths of sound waves, any electrons' heat and a film's interfaces are left out.", "known_error": "It usually reads low, and it failed its check on films. For about 55 bulk oxide glasses at room temperature, it gave a median 0.8 of the measured value, and 0.65 to 1.1 for eight in ten. About a quarter of those were measured as diffusivities, which we multiplied by our own heat capacities. For 19 oxide and nitride films the median was 0.8 too, but that range was 0.5 to 1.6, and it predicted the changes between one laboratory's films no better than assuming none. In–Zn and In–Ga–Zn oxides read 0.45 to 0.75, and no oxide of Hf or Zr could be checked. Other temperatures are nearly unchecked, and the cold values can be much lower still, as Si₃N₄'s was at 100 K.", "at_300_k_w_per_m_k": 0.99, "along_x_y_and_z_at_300_k_w_per_m_k": [1.02, 0.979, 0.968], "by_temperature_w_per_m_k": {"100 K": 0.451, "150 K": 0.657, "200 K": 0.807, "250 K": 0.914, "300 K": 0.99, "400 K": 1.09, "500 K": 1.14, "600 K": 1.17}}, "dielectric_response": {"method": "Perturbation theory in r²SCAN+rVV10 by our DFT code, on a shifted 2×2×2 mesh, with the ions' part from the harmonic modes at Γ. One soft mode can dominate that part in a cell.", "known_error": "These weren't themselves checked against measurements. In 356 oxide cells both constants were a median 2% above those of a method in VASP, whose static constant erred by about 25% against measured oxides. That one was 1.6 to 1.8 times too high for five of nine films with much La or Zr, and only 0.4 to 0.6 of the four highest measured constants, those of Nb₂O₅, SrTa₂O₆, LaLuO₃ and a bismuth borate.", "electronic_dielectric_constant": 5.03, "static_dielectric_constant": 30.8, "mean_born_charges_e": {"Ba": 2.93, "O": -2.59, "Ti": 5.12}}, "run_times": ["r²SCAN+rVV10 relaxation, perturbation theory with a field and Allen–Feldman sums in our DFT code (99 atoms): 498 s on 16 vCPUs (AMD EPYC)."]}